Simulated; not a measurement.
{"formula": "RbMg2TlBi2", "space_group": "P4mm", "property": "electric field gradients and quadrupole couplings", "method": {"name": "r²SCAN+rVV10", "program": "dft", "known_error": "In our tests on 74 crystals, 83 quadrupole couplings of various elements lay typically 10% from the measured ones, and within 25% four times in five, though small ones can be far off."}, "notes": ["The gradients are for atoms at rest. Vzz is the tensor's principal value of largest size. A coupling is the size of eQVzz/h, for the isotope's tabulated quadrupole moment Q (Stone, IAEA, INDC(NDS)-0833, 2021, and for Bi arXiv:2503.19488). A site's number counts its element's sites in the structure's order. The gradients are calculated with harder PAW data than usual, which can change the gradients at elements other than Bi by about a tenth.", "Spin–orbit coupling is left out, which can move the gradients at and beside Tl and Bi. In our tests it moved some heavy elements' by next to nothing, and Bi's in Bi₂Se₃ by over half.", "The remaining notes are on the crystal's structure and ground state.", "Without spin–orbit coupling, the gap in r²SCAN+rVV10 of a compound of Pb, Bi or Po can be far wider than the real one, as it is in PbTe and Bi₂Te₃.", "With spin–orbit coupling a gap in r²SCAN+rVV10 is usually too narrow, so it needn't be nearer the real one than the gap without."], "values": {"sites": {"Rb": {"Vzz_1e21_V_per_m2": -0.66, "asymmetry": 0.0, "isotope": "87Rb", "quadrupole_coupling_size_MHz": 2.12, "highest_NQR_line_MHz": 1.06}, "Mg": {"Vzz_1e21_V_per_m2": -0.45, "asymmetry": 0.16, "isotope": "25Mg", "quadrupole_coupling_size_MHz": 2.17, "highest_NQR_line_MHz": 0.648}, "Tl": {"Vzz_1e21_V_per_m2": 11.1, "asymmetry": 0.0}, "Bi1": {"Vzz_1e21_V_per_m2": -12.1, "asymmetry": 0.0, "Vzz_axis": "along c", "isotope": "209Bi", "quadrupole_coupling_size_MHz": 123, "highest_NQR_line_MHz": 20.5}, "Bi2": {"Vzz_1e21_V_per_m2": 19.8, "asymmetry": 0.0, "Vzz_axis": "along c", "isotope": "209Bi", "quadrupole_coupling_size_MHz": 202, "highest_NQR_line_MHz": 33.6}}}, "structure": {"cell": {"a": 4.808, "c": 8.63}, "sites": [["Rb", "1a", 0, 0, 0], ["Mg", "2c", 0.5, 0, 0.3724], ["Tl", "1b", 0.5, 0.5, 0.7039], ["Bi", "1a", 0, 0, 0.5808], ["Bi", "1b", 0.5, 0.5, 0.1739]], "relaxed_in": "r²SCAN+rVV10", "starting_structure": "a calculated one from the Open Quantum Materials Database"}, "ground_state": {"method": "r²SCAN+rVV10", "program": "dft", "energy_above_hull_meV_per_atom": 12, "magnetic_order": "none"}, "notes_on_the_results": {"notes": ["By Löwdin's projections, Bi1's p orbital along the axis of Vzz holds 1.54 electrons, and the two across it 1.39 each on average; Bi2's p orbital along the axis of Vzz holds 1.49 electrons, and the two across it 1.60 each on average. These counts move charge from anions to cations, so they compare only between sites with like neighbours, and to about 0.03 electron. In our tests an imbalance of under 0.2 electron followed the gradient poorly.", "The remaining notes are on the crystal's structure and ground state.", "Spin–orbit coupling takes the ground state's density of states at the Fermi level from 0.00 to 0.06 per eV per atom."]}, "run_times": {"this_property": ["r²SCAN+rVV10 single point with electric field gradients (6 atoms, 192 k-points, 800 eV cutoff): 24 s on 4 vCPUs (AMD EPYC).", "r²SCAN+rVV10 single point (6 atoms, 192 k-points): 13 s on 4 vCPUs (AMD EPYC).", "Together these used 2.5 vCPU-minutes."]}}